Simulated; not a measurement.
{"material": "amorphous SiO₂/largely crystalline HfO₂ with an oxide layer of 50% Sc and 50% V", "family": "dipole layers between amorphous silica and largely crystalline hafnia", "design": {"dopant": "Sc", "codopant": "V", "share": 50}, "added_cations_1e14_per_cm2": {"Sc": 3.63, "V": 3.63}, "method": "Learned potentials made this structure. NEP89 quenched the two films, and PET-MAD relaxed them, and then, with every mass set to 25 u, melted the middle of the stack at 5000 K, held it at 3200 K for 4.5 ps, cooled it to 1400 K in 9 ps and then to 100 K, and relaxed it. r²SCAN at 500 eV (PAW, Γ point, dipole correction) then relaxed it for up to 12 steps, towards 0.12 eV/Å. Atoms tagged 0 stayed where the potentials put them, and those tagged 2 moved as one body. The undoped stacks' and crystalline oxides' values were calculated beforehand in the DFT code, with the same PAW files. A threshold shift is the vacuum step of a blank, which is the same stack with a layer of HfO₂, less this stack's.", "check_against_measurements": "This method missed its check: for six elements, differences between mean shifts were 0.32 V off, where 0.25 was allowed and predicting no change gives 0.44. That supports a large change's direction, and not its size. The other quantities are unchecked. Measured with Sc alone, in other stacks: −0.05 V for a whole film of its oxide, with fixed charge taken out (Adachi et al., ECS Transactions 11(4), 157, 2007). No measured shift was compared for V.", "limits": "There is no silicon channel, gate metal or fixed charge, and the layer was put at the interface by hand. The potentials have no explicit long-range electrostatics. PET-MAD's energies favour large dipoles more than r²SCAN's do, so it probably exaggerates differences between layers. The slab's free faces can set its gap. The melt's height is fixed by an assumed volume for each oxide, which the added thickness mostly repeats.", "note": "This is one small glass. Its step scatters from glass to glass by 0.6 to 1.2 V, depending on the layer, so only the mean of many is a prediction. A state's shares are as the DFT code divides it among the atoms, and another division would give other shares.", "zero_of_the_shifts": "The blank only adds HfO₂ to HfO₂, which should shift nothing, yet its vacuum step lies 0.26 ± 0.05 V from that of the stack with no layer, for an unknown cause. So the zero of these shifts is unsure by about that much, and those from the blank were mostly more negative than the measured ones. This layer's mean shift is negative from the blank and positive from the stack with no layer, so the calculation doesn't show which way it moves a threshold.", "threshold_shift_of_all_cells_V": {"mean": -0.174, "standard_error": 0.071, "cells": 126, "mean_from_the_stack_with_no_layer": 0.092}, "r2SCAN": {"vacuum_step_hafnia_less_silica_eV": -1.08, "slab_gap_eV": 2.041, "highest_filled_state_shares": {"O": 0.95, "Si": 0.0, "Hf": 0.04, "V": 0.0, "Sc": 0.0}, "lowest_empty_state_shares": {"O": 0.26, "Si": 0.0, "Hf": 0.02, "V": 0.71, "Sc": 0.01}, "threshold_shift_V": -0.782, "largest_force_left_eV_per_angstrom": 0.072, "dopants": {"Sc": {"effective_coordination_number": 5.34, "oxygen_bond_angstrom": 2.099, "share_of_its_oxygens_on_Si": 0.11, "share_of_its_oxygens_on_Hf": 0.89}, "V": {"effective_coordination_number": 4.07, "oxygen_bond_angstrom": 1.744, "share_of_its_oxygens_on_Si": 0.06, "share_of_its_oxygens_on_Hf": 0.81}}, "Si_O_Si_bridges": 46, "oxygens_on_one_Si": 4, "O_O_bonds": 0}, "structure_from_the_learned_potentials": {"cell_angstrom": [10.5, 10.5, 29.0], "elements": "O O O O Si O Si O O O O O Si O O Si Si Si O Si Si O O O Si O Si O O Si O O O Si O O O O O Si Si O O Si O O O O O Si Si O O O O O O Si Si O Si O O O Si Si O O Si O O Si O Hf Hf O O O O O O O O O O O O Hf O O Hf Hf O O O Hf Hf O O Hf O Hf Hf O Hf Hf Hf Hf O O Hf O Hf O O O O O O O O O O Hf O O O O Hf Hf Hf Hf O O O O Hf O Hf O O Hf O O O O O O V O V O Sc O O O O O O Sc Sc Sc V O O O V O", "tags": "010011110010000101000110111100010010000011101100100010111111000110101101212112222211122112221222111211121121112222121111211121222112122222212111111111111111111111111111", "positions_angstrom": [[7.958, 3.794, 7.427], [6.188, 8.526, 9.825], [5.118, 6.359, 5.127], [9.864, 5.05, 5.876], [2.906, 9.69, 9.327], [0.802, 2.87, 9.524], [4.441, 4.474, 10.065], [6.653, 9.97, 11.939], [9.252, 0.925, 7.579], [0.346, 1.408, 5.446], [4.816, 4.033, 11.614], [6.62, 9.999, 7.441], [1.799, 3.466, 8.39], [5.679, 4.941, 7.216], [5.818, 0.955, 5.268], [0.43, 7.316, 11.836], [1.825, 1.175, 6.123], [6.224, 8.444, 11.466], [1.164, 7.209, 6.334], [4.845, 2.131, 5.819], [5.746, 4.946, 5.583], [5.902, 3.994, 9.416], [6.541, 2.131, 11.335], [1.703, 10.051, 6.129], [0.951, 1.385, 10.179], [6.513, 3.195, 13.65], [8.208, 6.147, 11.506], [7.446, 4.737, 11.764], [5.318, 7.782, 7.457], [0.31, 5.913, 6.908], [3.46, 8.271, 5.782], [3.897, 6.455, 15.092], [8.858, 8.914, 8.608], [5.643, 9.071, 8.39], [3.005, 8.667, 10.538], [2.117, 8.838, 8.207], [7.311, 4.863, 5.118], [4.976, 3.59, 5.067], [1.847, 2.175, 7.411], [2.095, 8.552, 6.609], [9.406, 7.48, 9.198], [6.152, 7.302, 16.381], [7.809, 0.523, 9.824], [9.296, 1.217, 5.949], [9.045, 5.883, 14.734], [3.229, 3.801, 9.169], [4.357, 10.012, 8.708], [9.771, 6.56, 7.934], [8.308, 6.53, 9.93], [6.4, 3.652, 7.9], [5.002, 7.804, 5.857], [8.697, 2.614, 5.373], [0.106, 7.751, 10.275], [8.28, 0.032, 5.4], [10.338, 0.295, 9.785], [8.746, 1.215, 12.285], [3.992, 6.055, 10.234], [9.026, 0.012, 8.893], [7.435, 0.804, 11.376], [2.029, 6.81, 11.905], [6.719, 10.214, 5.804], [3.318, 1.574, 5.545], [5.481, 2.404, 7.329], [0.817, 1.731, 11.742], [10.167, 1.741, 12.845], [8.514, 4.124, 5.931], [2.334, 0.621, 9.82], [6.064, 8.851, 5.179], [6.324, 3.555, 12.091], [7.349, 7.42, 12.082], [1.253, 4.799, 7.641], [3.458, 7.272, 11.204], [6.201, 2.411, 22.109], [8.38, 9.606, 19.86], [7.666, 2.408, 23.502], [0.224, 0.211, 16.437], [10.082, 4.084, 20.306], [0.948, 5.911, 22.113], [0.948, 9.416, 22.109], [0.951, 2.414, 22.119], [8.924, 9.424, 21.912], [3.712, 7.665, 23.868], [4.912, 3.385, 15.854], [7.053, 9.431, 18.11], [1.915, 8.487, 15.03], [6.518, 4.157, 23.931], [3.675, 9.425, 21.913], [8.126, 7.084, 16.162], [0.118, 8.439, 12.931], [3.71, 4.163, 23.879], [5.088, 7.659, 22.403], [7.67, 5.908, 23.501], [7.386, 0.928, 19.695], [1.273, 7.664, 23.921], [8.926, 2.412, 21.92], [5.082, 0.661, 22.401], [5.109, 5.464, 16.368], [4.516, 9.27, 18.346], [7.438, 7.736, 20.141], [10.332, 0.664, 22.404], [4.796, 0.753, 20.27], [6.051, 7.73, 18.605], [3.169, 9.188, 19.783], [6.523, 7.659, 23.927], [3.581, 5.716, 19.838], [0.364, 2.026, 15.72], [7.671, 9.413, 23.498], [3.506, 2.359, 19.852], [10.001, 0.667, 20.336], [2.38, 2.406, 15.188], [2.42, 5.911, 23.498], [6.198, 9.41, 22.113], [2.419, 2.412, 23.507], [8.958, 4.163, 23.875], [1.489, 9.207, 18.478], [1.266, 0.661, 23.93], [1.593, 2.238, 17.537], [4.185, 2.025, 17.953], [8.587, 8.967, 15.437], [0.037, 4.154, 16.126], [8.957, 0.661, 23.876], [10.048, 7.871, 19.974], [4.733, 4.058, 20.336], [8.746, 5.914, 19.761], [6.515, 0.661, 23.927], [9.764, 2.353, 18.277], [3.708, 0.664, 23.875], [1.27, 4.165, 23.933], [10.335, 7.664, 22.4], [8.571, 2.573, 19.884], [0.6, 0.605, 18.558], [10.334, 4.161, 22.407], [0.016, 5.842, 18.596], [8.925, 5.914, 21.915], [8.962, 7.665, 23.869], [3.678, 5.909, 21.915], [2.419, 9.416, 23.497], [3.675, 2.416, 21.921], [5.082, 4.158, 22.406], [6.604, 1.24, 16.703], [6.199, 5.907, 22.116], [6.962, 2.89, 15.535], [4.736, 7.611, 20.287], [7.626, 4.273, 19.588], [4.866, 5.985, 18.265], [10.23, 3.238, 13.636], [9.777, 6.096, 12.072], [2.052, 6.865, 17.121], [2.3, 6.937, 15.489], [8.784, 1.976, 15.603], [3.318, 2.901, 16.537], [2.312, 4.094, 19.589], [8.358, 0.09, 16.665], [0.19, 0.764, 14.02], [7.028, 4.814, 16.11], [2.249, 0.694, 19.812], [10.162, 7.74, 17.046], [1.225, 5.805, 14.475], [2.967, 4.472, 16.926], [0.65, 3.956, 18.485], [0.058, 9.314, 14.701], [5.694, 0.517, 18.409], [0.572, 7.616, 18.464], [9.417, 9.967, 18.259], [2.244, 7.28, 19.71], [7.916, 6.619, 18.047], [10.341, 4.825, 14.587], [4.802, 7.813, 12.01]]}, "structure_after_r2SCAN": {"cell_angstrom": [10.5, 10.5, 29.0], "elements": "O O O O Si O Si O O O O O Si O O Si Si Si O Si Si O O O Si O Si O O Si O O O Si O O O O O Si Si O O Si O O O O O Si Si O O O O O O Si Si O Si O O O Si Si O O Si O O Si O Hf Hf O O O O O O O O O O O O Hf O O Hf Hf O O O Hf Hf O O Hf O Hf Hf O Hf Hf Hf Hf O O Hf O Hf O O O O O O O O O O Hf O O O O Hf Hf Hf Hf O O O O Hf O Hf O O Hf O O O O O O V O V O Sc O O O O O O Sc Sc Sc V O O O V O", "tags": "010011110010000101000110111100010010000011101100100010111111000110101101212112222211122112221222111211121121112222121111211121222112122222212111111111111111111111111111", "positions_angstrom": [[7.958, 3.794, 7.427], [6.148, 8.476, 9.817], [5.118, 6.359, 5.127], [9.864, 5.05, 5.876], [2.907, 9.676, 9.337], [0.825, 2.856, 9.549], [4.419, 4.459, 10.048], [6.569, 9.902, 11.919], [9.252, 0.925, 7.579], [0.346, 1.408, 5.446], [4.745, 3.992, 11.592], [6.62, 9.999, 7.441], [1.799, 3.466, 8.39], [5.679, 4.941, 7.216], [5.818, 0.955, 5.268], [0.338, 7.202, 11.826], [1.825, 1.175, 6.123], [6.159, 8.37, 11.456], [1.164, 7.209, 6.334], [4.845, 2.131, 5.819], [5.746, 4.946, 5.583], [5.888, 3.994, 9.411], [6.446, 2.059, 11.306], [1.703, 10.051, 6.129], [0.937, 1.365, 10.204], [6.342, 3.094, 13.633], [8.134, 6.06, 11.463], [7.369, 4.653, 11.753], [5.318, 7.782, 7.457], [0.31, 5.913, 6.908], [3.46, 8.271, 5.782], [3.491, 6.167, 15.143], [8.858, 8.914, 8.608], [5.643, 9.071, 8.39], [2.983, 8.641, 10.538], [2.117, 8.838, 8.207], [7.311, 4.863, 5.118], [4.976, 3.59, 5.067], [1.847, 2.175, 7.411], [2.095, 8.552, 6.609], [9.356, 7.457, 9.196], [5.723, 6.952, 16.372], [7.74, 0.479, 9.779], [9.296, 1.217, 5.949], [8.679, 5.56, 14.718], [3.23, 3.784, 9.138], [4.357, 10.012, 8.708], [9.771, 6.56, 7.934], [8.245, 6.486, 9.891], [6.4, 3.652, 7.9], [5.002, 7.804, 5.857], [8.697, 2.614, 5.373], [0.046, 7.696, 10.281], [8.28, 0.032, 5.4], [10.307, 0.303, 9.785], [8.662, 1.092, 12.199], [3.944, 6.03, 10.217], [9.004, 0.009, 8.888], [7.336, 0.729, 11.327], [1.956, 6.763, 11.888], [6.719, 10.214, 5.804], [3.318, 1.574, 5.545], [5.481, 2.404, 7.329], [0.769, 1.639, 11.784], [10.065, 1.536, 12.833], [8.514, 4.124, 5.931], [2.317, 0.597, 9.836], [6.064, 8.851, 5.179], [6.236, 3.479, 12.075], [7.282, 7.337, 12.048], [1.253, 4.799, 7.641], [3.391, 7.229, 11.2], [5.632, 2.04, 22.106], [7.901, 9.22, 19.834], [7.096, 2.038, 23.499], [-0.225, -0.106, 16.429], [9.549, 3.694, 20.305], [0.379, 5.54, 22.11], [0.379, 9.045, 22.106], [0.382, 2.043, 22.116], [8.354, 9.054, 21.909], [3.143, 7.294, 23.865], [4.558, 3.021, 15.816], [6.588, 9.08, 18.078], [1.522, 8.217, 15.169], [5.949, 3.786, 23.928], [3.106, 9.055, 21.91], [7.698, 6.738, 16.16], [-0.05, 8.284, 12.928], [3.141, 3.792, 23.876], [4.519, 7.289, 22.4], [7.101, 5.537, 23.498], [6.893, 0.542, 19.694], [0.704, 7.293, 23.918], [8.357, 2.041, 21.917], [4.513, 0.291, 22.398], [4.699, 5.118, 16.374], [4.041, 8.922, 18.342], [6.905, 7.376, 20.14], [9.763, 0.293, 22.401], [4.28, 0.388, 20.253], [5.561, 7.395, 18.588], [2.687, 8.844, 19.773], [5.954, 7.288, 23.924], [3.093, 5.366, 19.819], [-0.026, 1.724, 15.749], [7.101, 9.042, 23.495], [3.013, 2.003, 19.84], [9.488, 0.306, 20.323], [2.001, 2.055, 15.21], [1.851, 5.54, 23.495], [5.628, 9.04, 22.11], [1.85, 2.042, 23.504], [8.389, 3.792, 23.872], [1.019, 8.853, 18.481], [0.697, 0.29, 23.928], [1.15, 1.92, 17.554], [3.743, 1.654, 17.939], [8.211, 8.624, 15.422], [-0.322, 3.864, 16.18], [8.388, 0.29, 23.874], [9.525, 7.532, 19.978], [4.216, 3.696, 20.325], [8.224, 5.534, 19.756], [5.946, 0.291, 23.924], [9.278, 1.974, 18.252], [3.139, 0.293, 23.872], [0.7, 3.794, 23.93], [9.766, 7.293, 22.396], [8.069, 2.191, 19.861], [0.122, 0.253, 18.563], [9.765, 3.79, 22.404], [-0.476, 5.489, 18.665], [8.356, 5.543, 21.912], [8.393, 7.294, 23.866], [3.108, 5.538, 21.912], [1.85, 9.045, 23.494], [3.106, 2.045, 21.918], [4.513, 3.787, 22.404], [6.235, 0.966, 16.745], [5.63, 5.536, 22.113], [6.616, 2.607, 15.532], [4.209, 7.25, 20.274], [7.127, 3.89, 19.52], [4.436, 5.628, 18.265], [10.015, 2.992, 13.679], [9.694, 5.973, 12.017], [1.575, 6.448, 17.168], [1.9, 6.647, 15.557], [8.404, 1.664, 15.551], [2.97, 2.548, 16.522], [1.817, 3.752, 19.562], [7.933, -0.238, 16.65], [-0.046, 0.509, 14.011], [6.663, 4.504, 16.145], [1.749, 0.347, 19.815], [9.725, 7.361, 17.056], [0.87, 5.549, 14.487], [2.664, 4.126, 16.92], [0.142, 3.605, 18.504], [-0.305, 9.051, 14.726], [5.252, 0.17, 18.393], [0.096, 7.252, 18.496], [8.961, 9.594, 18.239], [1.736, 6.923, 19.702], [7.476, 6.305, 18.048], [10.012, 4.546, 14.639], [4.741, 7.745, 12.016]]}, "run_times": ["melt and quench of 2 cells with the learned potential PET-MAD, 64 runs (168 atoms): 1,994 to 5,073 s each on 4 vCPUs (AMD EPYC, Intel Xeon).", "r²SCAN relaxation, 128 runs (168 atoms): 128 to 999 s each on 16 vCPUs (AMD EPYC, Intel Xeon).", "HSE06 single point, 4 runs (168 atoms): 721 to 1,553 s each on 16 vCPUs (AMD EPYC, Intel Xeon)."]}